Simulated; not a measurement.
{"formula": "Pd2Pt2P", "space_group": "Ccc2", "property": "orbital make-up of the electronic states", "method": {"name": "r²SCAN, with Löwdin's projections of the states", "program": "our DFT code", "known_error": "In our tests on 61 crystals, our DFT code and VASP agreed within 0.05 eV on a centre and 1 point on a share nine times in ten, but another choice of orbitals often changes a share by 10 to 60% of itself, and typically moves a centre by 0.1 eV, or by 0.3 for an early metal's d and 0.7 for a metal's p."}, "notes": ["Our DFT code projects the states on free atoms' orbitals, made orthogonal by Löwdin's method, and our own script averages over energy, so counts and shares are approximate.", "A shell's centre is the mean energy of the middle 80% of its filled states, over all its element's atoms, and its marks are the means around their 10% and 90% points. Its count includes its share of the bonds, so a formally empty shell has one too.", "Energies are from the Fermi level, and states are counted down to −12 eV, or −17 for P 3p. A shell may have gaps between its marks, so its centre is a mean and needn't be a level. Weight in a distant band can pull a mark far out, and the centre too.", "Densities of states are of both spins, and are converged to about 5%, except beside narrow peaks and in dips. Those at the Fermi level are averaged over about 0.1 eV, so beside a steep edge they take in its tail.", "The rest of the states lies in shells that aren't named, such as most elements' outer s, or in no orbital, as between the atoms. Most metals' empty p shells aren't projected on, so their neighbours' counts and shares take in part of that weight.", "These states are calculated without spin–orbit coupling, which would split Pt 5d."], "values": {"filled_shells": {"Pd 4d": {"electrons_per_atom": 9.2, "centre_eV": -2.8, "lower_mark_eV": -5.2, "upper_mark_eV": -0.9}, "Pt 5d": {"electrons_per_atom": 8.9, "centre_eV": -3.25, "lower_mark_eV": -5.8, "upper_mark_eV": -0.9}, "P 3p": {"electrons_per_atom": 3.4, "centre_eV": -5.84, "lower_mark_eV": -7.8, "upper_mark_eV": -1.5}}, "states_at_the_fermi_level_per_eV_per_atom": 0.55, "mean_states_per_eV_per_atom_in_ranges_from_the_fermi_level": {"−1.5 to 0 eV": 1.21, "−0.3 to 0 eV": 0.68, "0 to 0.3 eV": 0.48, "0 to 1.5 eV": 0.35}, "shares_at_the_fermi_level_percent": {"Pt 5d": 39, "Pd 4d": 31, "P 3p": 14, "the rest": 16}, "states_at_the_fermi_level_per_eV_per_atom_of_its_element": {"Pd 4d": 0.43, "Pt 5d": 0.53, "P 3p": 0.38}}, "structure": {"cell": {"a": 7.188, "b": 7.396, "c": 5.571}, "sites": [["Pd", "8d", 0.1852, 0.0447, 0], ["Pt", "8d", 0.0417, 0.3158, 0.3047], ["P", "4c", 0.25, 0.25, 0.6378]], "relaxed_in": "r²SCAN", "starting_structure": "a calculated one from the Alexandria database"}, "ground_state": {"method": "r²SCAN", "program": "our DFT code", "energy_above_hull_meV_per_atom": 25, "magnetic_order": "none"}, "notes_on_the_results": {"notes": ["Within 1.5 eV of the Fermi level the density of states, per eV and atom and averaged over about 0.1 eV, is highest (1.77) at −1.30 eV. Within 1.5 eV of the Fermi level it is lowest (0.22) at +0.65 eV."]}, "run_times": {"this_property": ["Our DFT code, r²SCAN single point with density of states (10 atoms, 7×7×7 k-mesh, 2,028-point k-mesh for the density of states): 45 s on 16 vCPUs (AMD EPYC)."]}}